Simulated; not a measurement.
{"formula": "La2NiGeO6", "space_group": "P2_1/c", "property": "orbital make-up of the electronic states", "method": {"name": "r²SCAN+U (U = 2.4 eV on Ni), with Löwdin's projections of the states", "program": "our DFT code", "known_error": "In our tests on eleven compounds of Cr to Ni, VASP's U, which acts on other orbitals than our DFT code's, gave the d states 1 to 9 points more of the valence edge, in one made the lowest empty state another band's, and moved the d states' centre up by up to 0.4 eV and the anion's p down by up to 0.6 in the five where those were compared, while another choice of orbitals often changes a share by 10 to 60% of itself."}, "notes": ["Our DFT code projects the states on free atoms' orbitals, made orthogonal by Löwdin's method, and our own script averages over energy, so counts and shares are approximate.", "A shell's centre is the mean energy of the middle 80% of its filled states, over all its element's atoms, and its marks are the means around their 10% and 90% points. Its count includes its share of the bonds, so a formally empty shell has one too.", "What a shell has below the lowest energy that is counted, as in the 2s bands of N, O and F, is left out, so its count can be short.", "Energies are from the valence-band top, and states are counted down to −12 eV, or −17 for Ge 4s. A shell may have gaps between its marks, so its centre is a mean and needn't be a level. Weight in a distant band can pull a mark far out, and the centre too.", "The U lowers the filled states of the shell that it acts on and raises the empty ones, so these figures depend on its size.", "The shares of the highest filled and the lowest empty state are means over any states that are degenerate with them. Those within 0.3 eV can differ, since a flatter band nearby can outweigh that state.", "The rest of the states lies in shells that aren't named, such as most elements' outer s, or in no orbital, as between the atoms. Most metals' empty p shells aren't projected on, so their neighbours' counts and shares take in part of that weight.", "The d shell of La is wide enough to take in part of the neighbours' states, so its weight in the filled states can be too high.", "The f shell of La is empty in the free atom, so its count is mixed in from other states, and its weight in the filled states depends much on the projection.", "r²SCAN puts the empty f levels of La too low, so their share of the lowest empty states can be too high.", "The remaining notes are on the crystal's structure and ground state.", "In our tests on oxides of divalent Mn or Ni, the gap in r²SCAN with a U was mostly too narrow, by up to 1.8 eV.", "r²SCAN+U can choose the wrong magnetic order, or give one to a crystal that really has none."], "values": {"filled_shells": {"La 5d": {"electrons_per_atom": 1.1, "centre_eV": -2.85, "lower_mark_eV": -5.1, "upper_mark_eV": -1.1}, "La 4f": {"electrons_per_atom": 0.2, "centre_eV": -1.95, "lower_mark_eV": -4.4, "upper_mark_eV": -0.7}, "Ni 3d": {"electrons_per_atom": 8.2, "centre_eV": -2.66, "lower_mark_eV": -5.0, "upper_mark_eV": -0.7}, "Ge 4s": {"electrons_per_atom": 0.6, "centre_eV": -7.71, "lower_mark_eV": -9.2, "upper_mark_eV": -4.9}, "Ge 4p": {"electrons_per_atom": 0.9, "centre_eV": -4.77, "lower_mark_eV": -5.8, "upper_mark_eV": -2.4}, "O 2p": {"electrons_per_atom": 4.9, "centre_eV": -2.43, "lower_mark_eV": -5.4, "upper_mark_eV": -0.7}}, "shares_within_0.3_eV_of_the_valence_band_top_percent": {"O 2p": 72, "Ni 3d": 23, "La 5d": 1, "La 4f": 1, "the rest": 3}, "shares_within_0.3_eV_of_the_conduction_band_bottom_percent": {"Ni 3d": 75, "O 2p": 8, "Ge 4s": 7, "La 4f": 3, "La 5d": 1, "Ge 4p": 1, "the rest": 5}, "shares_of_the_highest_filled_state_percent": {"O 2p": 72, "Ni 3d": 24, "La 5d": 1, "the rest": 2}, "shares_of_the_lowest_empty_state_percent": {"Ni 3d": 75, "Ge 4s": 10, "O 2p": 7, "La 4f": 2, "La 5d": 1, "the rest": 5}}, "structure": {"cell": {"a": 5.525, "b": 5.492, "c": 9.522, "beta": 125.26}, "sites": [["La", "4e", 0.2553, 0.023, 0.75], ["Ni", "2a", 0, 0, 0], ["Ge", "2d", 0.5, 0, 0.5], ["O", "4e", 0.1907, 0.0092, 0.2611], ["O", "4e", 0.2741, 0.7149, 0.0375], ["O", "4e", 0.3256, 0.2335, 0.0381]], "relaxed_in": "r²SCAN+U (U = 2.4 eV on Ni)", "starting_structure": "a calculated one from the Alexandria database"}, "ground_state": {"method": "r²SCAN+U", "program": "our DFT code", "energy_above_hull_meV_per_atom": 0, "magnetic_order": "antiferromagnetic"}, "run_times": {"this_property": ["Our DFT code, r²SCAN+U single point with density of states (40 atoms, 4×4×4 k-mesh, 7×7×7 k-mesh for the density of states, spin-polarised): 4.6 min on 16 vCPUs (AMD EPYC)."]}}